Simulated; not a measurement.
{"formula": "HfAu4Zn5", "space_group": "P4/mmm", "property": "Bader charges", "method": {"name": "r²SCAN, with Bader's analysis of the density", "program": "our DFT code", "known_error": "In our tests on over 100 crystals, our DFT code's and VASP's mean charges of an element differed by 0.01 e in the median, and by about 0.3 e at most, in perchlorates, where our DFT code's match a calculation with all the electrons."}, "notes": ["Sites are numbered by element in the order of the structure's list, and are given only where an element's atoms differ by 0.05 e or more.", "A Bader charge is not an oxidation state: in a salt it's usually smaller, and in an alloy it also counts how the atoms share the space.", "Our own script averages the atoms' charges, and gives any maximum of the density on a bond between two like atoms of a non-metal or metalloid to those atoms.", "Electrons between the atoms, as in an electride, count as an atom's unless the density has a maximum there.", "The values leave out spin–orbit coupling."], "values": {"mean_charges_e": {"Hf": 1.05, "Au": -0.66, "Zn": 0.32}, "charges_of_unlike_sites_e": {"Au1": -0.69, "Au2": -0.63, "Zn1": 0.62, "Zn2": -0.13, "Zn3": 0.62}, "mean_basin_volumes_Å3": {"Hf": 16.9, "Au": 20.0, "Zn": 12.6}}, "structure": {"cell": {"a": 3.156, "c": 16.081}, "sites": [["Hf", "1a", 0, 0, 0], ["Au", "2g", 0, 0, 0.2076], ["Au", "2g", 0, 0, 0.4023], ["Zn", "1d", 0.5, 0.5, 0.5], ["Zn", "2h", 0.5, 0.5, 0.1138], ["Zn", "2h", 0.5, 0.5, 0.3054]], "relaxed_in": "r²SCAN", "starting_structure": "a calculated one from the Alexandria database"}, "ground_state": {"method": "r²SCAN", "program": "our DFT code", "energy_above_hull_meV_per_atom": 83, "magnetic_order": "none"}, "run_times": {"this_property": ["Our DFT code, r²SCAN single point with Bader charges (10 atoms, 576 k-points): 40 s on 4 vCPUs (Intel Xeon)."]}}